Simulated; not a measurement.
{"material": "amorphous Zn₇₉Ga₁₃In₈ oxide", "nominal_atomic_percent": {"Ga": 6.18, "In": 3.8, "O": 52.49, "Zn": 37.53}, "how_its_cells_were_made": "The learned potential PET-MAD-S 1.6 cooled 6 melts of about 100 atoms (starting temperature 2200 to 2700 K) at 49 to 59 K/ps, with its pressure corrected to DFT's, to 45% of their starting temperature, and then to 300 K in a few ps. VASP, in r²SCAN+rVV10 without spin, then relaxed each glass's atoms and volume at 0 K. Springs kept the hot anions from pairing. So fast a quench leaves more disorder than a real glass has, and the composition may really crystallise or unmix.", "cell": "Number 3 of 6. One cell's values scatter about the glass's.", "atoms_in_the_cell": {"Ga": 6, "In": 4, "O": 53, "Zn": 38}, "structure": {"method": "A learned potential's quench, last relaxed in r²SCAN+rVV10 by our DFT code.", "cubic_cell_side_angstrom": 10.793, "positions_angstrom": {"Ga": [[9.96, 8.15, 3.57], [0.65, 9.82, 1.29], [6.86, 4.42, 10.1], [2.0, 6.14, 3.81], [1.69, 3.28, 8.75], [7.98, 1.86, 9.39]], "In": [[4.73, 9.94, 8.51], [0.37, 2.75, 3.9], [8.44, 2.92, 2.07], [4.94, 3.69, 1.91]], "O": [[10.78, 10.64, 6.27], [4.41, 0.01, 1.88], [8.05, 4.67, 0.79], [1.11, 4.7, 7.66], [2.27, 2.32, 6.75], [4.51, 8.14, 7.3], [2.04, 8.68, 0.98], [5.61, 9.68, 4.77], [7.89, 0.65, 5.45], [6.41, 6.78, 5.36], [3.15, 2.9, 1.56], [0.24, 6.76, 4.0], [0.94, 1.55, 8.94], [3.36, 7.17, 4.41], [10.27, 2.92, 5.8], [8.44, 4.65, 3.47], [4.89, 1.76, 4.59], [2.25, 5.75, 2.02], [6.4, 2.14, 1.89], [1.38, 0.65, 0.82], [9.01, 7.28, 2.23], [4.37, 4.76, 6.37], [5.24, 0.79, 7.44], [7.97, 8.91, 7.44], [5.6, 4.71, 3.53], [2.54, 9.65, 8.65], [4.19, 0.61, 9.98], [7.17, 0.1, 10.04], [9.0, 1.84, 0.23], [3.46, 3.44, 9.14], [5.33, 5.07, 0.31], [8.5, 3.98, 9.12], [9.57, 1.56, 3.15], [7.12, 3.76, 6.14], [6.16, 5.61, 8.69], [4.72, 8.47, 10.16], [1.86, 1.31, 3.86], [1.47, 4.57, 4.72], [9.08, 5.86, 6.45], [8.89, 1.42, 7.9], [0.08, 9.68, 3.08], [5.99, 7.17, 2.19], [8.91, 8.78, 4.91], [2.64, 6.28, 9.62], [2.61, 10.09, 5.66], [0.75, 3.74, 10.36], [10.69, 3.85, 2.14], [9.91, 9.56, 0.33], [6.31, 2.65, 9.77], [7.52, 7.93, 10.72], [10.71, 6.44, 10.42], [0.44, 7.8, 7.42], [7.52, 10.31, 2.43]], "Zn": [[6.01, 0.6, 5.76], [8.44, 2.39, 6.16], [7.77, 4.92, 7.61], [3.96, 8.76, 5.39], [7.29, 8.52, 1.95], [10.68, 4.82, 6.13], [2.26, 0.4, 9.79], [9.81, 4.68, 10.39], [1.36, 9.47, 7.14], [0.4, 1.61, 7.01], [0.1, 1.89, 10.72], [4.21, 5.13, 9.41], [4.7, 2.15, 8.65], [7.54, 9.14, 9.27], [8.49, 10.79, 0.79], [7.28, 5.72, 2.29], [5.38, 3.58, 5.21], [8.92, 10.53, 6.9], [7.68, 5.34, 5.05], [5.07, 6.56, 3.85], [5.76, 0.35, 3.22], [3.81, 9.4, 0.79], [2.63, 4.17, 6.27], [5.67, 1.02, 0.39], [9.49, 7.76, 6.68], [3.2, 1.22, 5.47], [1.04, 10.46, 4.57], [0.83, 6.38, 8.62], [5.27, 6.35, 6.94], [8.79, 10.78, 3.89], [1.74, 6.83, 0.53], [3.21, 7.84, 8.82], [5.75, 7.03, 0.15], [10.07, 5.52, 2.82], [7.03, 8.61, 5.53], [1.68, 4.06, 1.25], [9.42, 7.67, 0.25], [2.83, 1.13, 2.18]]}}, "density": {"method": "The volume that VASP's r²SCAN+rVV10 gave after the learned potential's quench.", "known_error": "It was 4% from the measured density (root mean square) in 45 oxide glasses and dense films.", "g_per_cm3": 5.56}, "thermal_conductivity": {"method": "Calculated by the harmonic theory of Allen and Feldman, in r²SCAN+rVV10 without spin, by our plane-wave PAW DFT code. That relaxed the cell's atoms again at its volume, to 0.003 eV/Å, and found its force constants by perturbation theory, at 500 eV and Γ. They were interpolated to 4×4×4 wavevectors, with the long-ranged forces of the Born charges. A mode's diffusivity sums its couplings to the others by the heat flux, and we gave that sum's delta function a Gaussian's standard deviation of 0.9 meV, which is four spacings of the lower half of the modes. The modes have Bose–Einstein statistics, and the structure is frozen at every temperature. Anharmonicity, the long free paths of sound waves, any electrons' heat and a film's interfaces are left out.", "known_error": "It usually reads low, and it failed its check on films. For about 55 bulk oxide glasses at room temperature, it gave a median 0.8 of the measured value, and 0.65 to 1.1 for eight in ten. About a quarter of those were measured as diffusivities, which we multiplied by our own heat capacities. For 19 oxide and nitride films the median was 0.8 too, but that range was 0.5 to 1.6, and it predicted the changes between one laboratory's films no better than assuming none. In–Zn and In–Ga–Zn oxides read 0.45 to 0.75, and no oxide of Hf or Zr could be checked. Other temperatures are nearly unchecked, and the cold values can be much lower still, as Si₃N₄'s was at 100 K.", "cautions": ["Some of these results are doubtful; see the notes after them."], "at_300_k_w_per_m_k": 0.768, "along_x_y_and_z_at_300_k_w_per_m_k": [0.776, 0.782, 0.747], "by_temperature_w_per_m_k": {"100 K": 0.49, "150 K": 0.609, "200 K": 0.684, "250 K": 0.734, "300 K": 0.768, "400 K": 0.809, "500 K": 0.83, "600 K": 0.843}, "notes_on_the_results": {"cautions": ["In this cell, the Bragg reflections are near or over our limit for a glass, so there may be some crystalline order."]}}, "dielectric_response": {"method": "Perturbation theory in r²SCAN+rVV10 by our DFT code, on a shifted 2×2×2 mesh, with the ions' part from the harmonic modes at Γ. One soft mode can dominate that part in a cell.", "known_error": "These weren't themselves checked against measurements. In 356 oxide cells both constants were a median 2% above those of a method in VASP, whose static constant erred by about 25% against measured oxides. That one was 1.6 to 1.8 times too high for five of nine films with much La or Zr, and only 0.4 to 0.6 of the four highest measured constants, those of Nb₂O₅, SrTa₂O₆, LaLuO₃ and a bismuth borate.", "electronic_dielectric_constant": 4.19, "static_dielectric_constant": 15.3, "mean_born_charges_e": {"Ga": 2.85, "In": 3.09, "O": -2.06, "Zn": 2.09}}, "run_times": ["r²SCAN+rVV10 relaxation, perturbation theory with a field and Allen–Feldman sums in our DFT code (101 atoms): 624 s on 16 vCPUs (AMD EPYC)."]}